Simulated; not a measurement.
{"material": "amorphous Hf₇₆Zr₁₇Y₇ oxynitride with 47% N", "nominal_atomic_percent": {"Hf": 29.33, "N": 28.86, "O": 32.55, "Y": 2.7, "Zr": 6.56}, "how_its_cells_were_made": "The learned potential PET-MAD-S 1.6 cooled 6 melts of about 99 atoms (starting temperature 4400 to 4500 K) at 96 to 99 K/ps, with its pressure corrected to DFT's, to 45% of their starting temperature, and then to 300 K in a few ps. VASP, in r²SCAN+rVV10 without spin, then relaxed each glass's atoms and volume at 0 K. Springs kept the hot anions from pairing. So fast a quench leaves more disorder than a real glass has, and the composition may really crystallise or unmix.", "cell": "Number 4 of 6. One cell's values scatter about the glass's.", "atoms_in_the_cell": {"Hf": 30, "N": 29, "O": 33, "Y": 3, "Zr": 6}, "structure": {"method": "A learned potential's quench, last relaxed in r²SCAN+rVV10 by our DFT code.", "cubic_cell_side_angstrom": 10.941, "positions_angstrom": {"Hf": [[10.73, 2.67, 3.1], [5.16, 9.32, 4.59], [10.09, 8.93, 4.37], [1.94, 10.14, 10.71], [6.71, 6.94, 9.96], [1.31, 7.49, 1.43], [6.5, 1.61, 6.95], [2.64, 4.2, 2.65], [2.11, 8.21, 4.87], [7.71, 1.66, 1.02], [8.82, 3.71, 5.43], [8.71, 6.4, 7.22], [2.74, 2.73, 5.47], [10.27, 10.61, 1.13], [7.96, 8.5, 1.46], [7.28, 6.97, 4.47], [3.31, 10.48, 7.81], [4.66, 7.45, 7.03], [5.46, 1.39, 4.01], [8.44, 5.24, 1.64], [9.73, 8.26, 9.73], [5.37, 4.3, 0.53], [6.58, 9.86, 9.5], [8.37, 0.81, 4.09], [7.93, 9.42, 6.66], [0.54, 4.45, 0.19], [1.62, 2.27, 8.45], [7.99, 3.63, 9.34], [5.74, 4.3, 5.13], [5.39, 10.28, 1.6]], "N": [[6.32, 8.15, 5.95], [9.02, 7.74, 5.63], [4.88, 2.85, 6.69], [7.07, 2.57, 4.91], [1.39, 3.0, 1.59], [5.98, 3.21, 9.65], [9.24, 10.49, 5.42], [6.2, 8.75, 0.32], [4.11, 3.07, 3.9], [6.32, 0.07, 5.51], [8.66, 10.07, 10.81], [6.73, 0.7, 2.56], [9.47, 4.34, 3.43], [3.21, 8.11, 0.99], [9.85, 2.02, 4.89], [4.27, 10.79, 3.37], [2.31, 1.05, 6.8], [7.82, 8.26, 8.53], [5.19, 8.16, 8.83], [6.27, 8.59, 2.99], [3.88, 7.67, 4.02], [1.41, 1.62, 4.26], [9.48, 4.4, 0.16], [8.57, 7.11, 0.14], [0.71, 7.85, 3.42], [2.49, 9.05, 9.07], [7.5, 5.33, 5.73], [0.25, 8.78, 0.24], [9.43, 1.39, 2.15]], "O": [[0.83, 9.72, 5.34], [2.28, 3.8, 7.17], [1.55, 6.21, 10.51], [7.56, 5.51, 8.72], [2.64, 0.77, 9.43], [0.25, 0.5, 10.35], [10.13, 5.02, 6.43], [3.91, 5.32, 1.59], [10.76, 1.55, 7.7], [3.72, 0.02, 0.59], [1.45, 6.75, 5.93], [8.63, 7.01, 2.9], [6.48, 5.97, 1.04], [1.66, 4.28, 4.41], [4.94, 5.51, 6.55], [3.18, 6.23, 8.15], [7.66, 0.1, 8.06], [4.35, 2.6, 1.06], [3.64, 9.13, 6.27], [7.12, 3.54, 1.4], [9.22, 9.7, 2.71], [8.6, 1.89, 10.13], [3.28, 3.18, 9.49], [1.04, 5.55, 2.07], [0.59, 3.83, 9.24], [6.2, 0.53, 10.9], [8.1, 2.88, 7.49], [10.04, 9.68, 8.19], [5.1, 0.28, 8.47], [10.25, 6.74, 8.5], [4.94, 5.68, 9.94], [1.26, 10.59, 1.77], [5.85, 5.71, 3.65]], "Y": [[1.05, 5.63, 7.82], [2.63, 1.09, 2.4], [0.09, 5.81, 4.29]], "Zr": [[4.76, 7.15, 2.28], [4.46, 1.6, 10.22], [9.62, 0.47, 8.99], [3.36, 7.37, 9.9], [0.31, 0.7, 5.79], [4.37, 4.3, 8.19]]}}, "density": {"method": "The volume that VASP's r²SCAN+rVV10 gave after the learned potential's quench.", "known_error": "It was 4% from the measured density (root mean square) in 45 oxide glasses and dense films.", "g_per_cm3": 9.01}, "thermal_conductivity": {"method": "Calculated by the harmonic theory of Allen and Feldman, in r²SCAN+rVV10 without spin, by our plane-wave PAW DFT code. That relaxed the cell's atoms again at its volume, to 0.003 eV/Å, and found its force constants by perturbation theory, at 500 eV and Γ. They were interpolated to 4×4×4 wavevectors, with the long-ranged forces of the Born charges. A mode's diffusivity sums its couplings to the others by the heat flux, and we gave that sum's delta function a Gaussian's standard deviation of 1.1 meV, which is four spacings of the lower half of the modes. The modes have Bose–Einstein statistics, and the structure is frozen at every temperature. Anharmonicity, the long free paths of sound waves, any electrons' heat and a film's interfaces are left out.", "known_error": "It usually reads low, and it failed its check on films. For about 55 bulk oxide glasses at room temperature, it gave a median 0.8 of the measured value, and 0.65 to 1.1 for eight in ten. About a quarter of those were measured as diffusivities, which we multiplied by our own heat capacities. For 19 oxide and nitride films the median was 0.8 too, but that range was 0.5 to 1.6, and it predicted the changes between one laboratory's films no better than assuming none. In–Zn and In–Ga–Zn oxides read 0.45 to 0.75, and no oxide of Hf or Zr could be checked. Other temperatures are nearly unchecked, and the cold values can be much lower still, as Si₃N₄'s was at 100 K.", "at_300_k_w_per_m_k": 0.791, "along_x_y_and_z_at_300_k_w_per_m_k": [0.725, 0.827, 0.82], "by_temperature_w_per_m_k": {"100 K": 0.392, "150 K": 0.534, "200 K": 0.646, "250 K": 0.73, "300 K": 0.791, "400 K": 0.867, "500 K": 0.91, "600 K": 0.936}}, "dielectric_response": {"method": "Perturbation theory in r²SCAN+rVV10 by our DFT code, on a shifted 2×2×2 mesh, with the ions' part from the harmonic modes at Γ. One soft mode can dominate that part in a cell.", "known_error": "These weren't themselves checked against measurements. In 356 oxide cells both constants were a median 2% above those of a method in VASP, whose static constant erred by about 25% against measured oxides. That one was 1.6 to 1.8 times too high for five of nine films with much La or Zr, and only 0.4 to 0.6 of the four highest measured constants, those of Nb₂O₅, SrTa₂O₆, LaLuO₃ and a bismuth borate.", "electronic_dielectric_constant": 5.94, "static_dielectric_constant": 25.8, "mean_born_charges_e": {"Hf": 4.77, "N": -3.32, "O": -2.73, "Y": 4.12, "Zr": 5.15}}, "run_times": ["r²SCAN+rVV10 relaxation, perturbation theory with a field and Allen–Feldman sums in our DFT code (101 atoms): 1,005 s on 16 vCPUs (AMD EPYC)."]}